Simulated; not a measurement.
{"material": "amorphous SiO₂/largely crystalline HfO₂ with an oxide layer of 75% Ta and 25% Ba", "family": "dipole layers between amorphous silica and largely crystalline hafnia", "design": {"dopant": "Ta", "codopant": "Ba", "share": 25}, "added_cations_1e14_per_cm2": {"Ba": 1.81, "Ta": 5.44}, "method": "Learned potentials made this structure. NEP89 quenched the two films, and PET-MAD relaxed them, and then, with every mass set to 25 u, melted the middle of the stack at 5000 K, held it at 3200 K for 4.5 ps, cooled it to 1400 K in 9 ps and then to 100 K, and relaxed it. r²SCAN at 500 eV (PAW, Γ point, dipole correction) then relaxed it for up to 12 steps, towards 0.12 eV/Å. Atoms tagged 0 stayed where the potentials put them, and those tagged 2 moved as one body. The undoped stacks' and crystalline oxides' values were calculated beforehand in the DFT code, with the same PAW files. A threshold shift is the vacuum step of a blank, which is the same stack with a layer of HfO₂, less this stack's.", "check_against_measurements": "This method missed its check: for six elements, differences between mean shifts were 0.32 V off, where 0.25 was allowed and predicting no change gives 0.44. That supports a large change's direction, and not its size. The other quantities are unchecked. No measured shift was compared for Ba.", "limits": "There is no silicon channel, gate metal or fixed charge, and the layer was put at the interface by hand. The potentials have no explicit long-range electrostatics. PET-MAD's energies favour large dipoles more than r²SCAN's do, so it probably exaggerates differences between layers. The slab's free faces can set its gap. The melt's height is fixed by an assumed volume for each oxide, which the added thickness mostly repeats.", "note": "This is one small glass. Its step scatters from glass to glass by 0.6 to 1.2 V, depending on the layer, so only the mean of many is a prediction. A state's shares are as the DFT code divides it among the atoms, and another division would give other shares.", "zero_of_the_shifts": "The blank only adds HfO₂ to HfO₂, which should shift nothing, yet its vacuum step lies 0.26 ± 0.05 V from that of the stack with no layer, for an unknown cause. So the zero of these shifts is unsure by about that much, and those from the blank were mostly more negative than the measured ones.", "threshold_shift_of_all_cells_V": {"mean": -0.51, "standard_error": 0.082, "cells": 127, "mean_from_the_stack_with_no_layer": -0.246}, "r2SCAN": {"vacuum_step_hafnia_less_silica_eV": -1.226, "slab_gap_eV": 3.813, "highest_filled_state_shares": {"O": 0.95, "Si": 0.0, "Hf": 0.05, "Ta": 0.0, "Ba": 0.0}, "lowest_empty_state_shares": {"O": 0.36, "Si": 0.01, "Hf": 0.02, "Ta": 0.61, "Ba": 0.0}, "threshold_shift_V": -0.294, "largest_force_left_eV_per_angstrom": 0.107, "dopants": {"Ba": {"effective_coordination_number": 5.84, "oxygen_bond_angstrom": 2.739, "share_of_its_oxygens_on_Si": 0.36, "share_of_its_oxygens_on_Hf": 0.57}, "Ta": {"effective_coordination_number": 4.5, "oxygen_bond_angstrom": 1.899, "share_of_its_oxygens_on_Si": 0.41, "share_of_its_oxygens_on_Hf": 0.27}}, "Si_O_Si_bridges": 42, "oxygens_on_one_Si": 12, "O_O_bonds": 0}, "structure_from_the_learned_potentials": {"cell_angstrom": [10.5, 10.5, 30.0], "elements": "O Si O Si O O O Si O O Si Si O O Si Si O Si O Si O O O O O O Si O O Si Si O Si O O O O O O O O O Si O Si Si Si Si O O O O O O O O Si Si O O O O Si Si O O Si O O O O Si O O Hf O Hf O O O O O O O Hf Hf O Hf O O O O O O O O O O O Hf O Hf O O O Hf Hf O Hf O Hf O O O O Hf O O O O O Hf Hf Hf O Hf O Hf O O O O O Hf Hf O Hf Hf Hf O Hf O Hf O O Ta O Ta O O Ta O Ta O O O O Ba Ta O O Ba O O O Ta O O O", "tags": "1001101011100111000101100011100111001000000110010111100010001011001111101211211111111112221221112222222121112221222121212221111122212112222111221111111111111111111111111", "positions_angstrom": [[7.404, 1.952, 12.139], [8.084, 5.656, 6.687], [2.458, 1.23, 7.883], [1.647, 9.808, 10.428], [4.202, 6.291, 10.041], [4.621, 7.228, 5.592], [2.352, 3.066, 9.938], [8.967, 0.831, 7.271], [3.608, 6.951, 12.625], [5.513, 8.435, 13.708], [3.259, 2.886, 11.308], [7.81, 8.662, 6.889], [7.625, 8.585, 8.522], [5.523, 9.935, 11.528], [3.162, 6.104, 11.28], [4.614, 10.472, 10.287], [8.011, 5.58, 8.316], [2.859, 3.557, 5.854], [8.404, 7.239, 6.36], [5.897, 9.86, 13.101], [5.014, 1.647, 7.33], [8.097, 6.914, 10.55], [10.362, 4.734, 19.01], [6.356, 9.006, 6.257], [0.539, 3.223, 8.052], [4.599, 8.04, 8.056], [7.553, 2.801, 10.732], [7.444, 4.374, 11.051], [5.046, 5.99, 14.712], [5.016, 5.669, 6.006], [3.93, 6.607, 8.482], [9.07, 2.407, 10.205], [1.249, 7.336, 9.305], [3.041, 4.559, 11.652], [9.648, 1.973, 6.323], [4.716, 5.544, 7.584], [0.9, 0.761, 10.476], [10.43, 6.488, 9.04], [6.643, 5.344, 5.922], [5.637, 10.237, 8.845], [2.336, 6.854, 8.24], [2.965, 3.714, 7.466], [6.07, 1.26, 8.477], [6.086, 6.31, 12.229], [5.092, 6.87, 13.401], [10.417, 3.417, 6.533], [4.815, 8.59, 6.526], [2.399, 2.275, 16.081], [9.85, 0.458, 8.566], [0.832, 4.153, 14.656], [7.495, 10.161, 13.353], [1.413, 9.249, 11.981], [1.783, 6.852, 10.784], [3.967, 4.629, 5.259], [7.546, 1.38, 7.83], [0.984, 8.976, 9.131], [8.415, 0.73, 12.553], [3.644, 0.997, 6.741], [3.87, 9.921, 6.311], [9.304, 4.615, 6.302], [4.03, 1.452, 10.65], [1.226, 3.705, 5.55], [8.642, 6.945, 9.05], [7.515, 5.877, 11.651], [8.76, 9.914, 6.484], [3.258, 1.998, 5.494], [9.82, 0.956, 10.08], [9.012, 0.057, 11.196], [6.357, 2.305, 9.735], [9.902, 3.873, 12.718], [3.238, 9.623, 10.154], [2.073, 2.758, 8.418], [1.18, 1.664, 15.16], [3.261, 9.008, 22.919], [8.666, 3.537, 19.232], [8.487, 7.592, 21.133], [1.509, 7.894, 23.204], [1.5, 7.551, 21.062], [1.489, 10.289, 20.751], [3.306, 2.245, 19.123], [3.215, 0.939, 16.531], [5.395, 3.952, 17.23], [4.97, 2.324, 21.069], [3.229, 10.03, 18.859], [3.259, 0.914, 20.603], [3.279, 6.166, 20.579], [4.992, 10.305, 20.726], [10.26, 10.481, 24.307], [8.508, 4.079, 24.733], [5.007, 4.078, 24.741], [6.845, 10.094, 19.018], [8.511, 1.273, 24.682], [1.511, 9.333, 24.731], [5.023, 7.58, 21.042], [3.218, 4.796, 18.971], [8.456, 5.047, 20.694], [10.259, 9.008, 22.918], [8.508, 9.33, 24.733], [5.009, 6.521, 24.684], [3.261, 5.228, 24.309], [10.256, 1.231, 22.723], [3.261, 10.478, 24.31], [1.506, 6.522, 24.676], [8.593, 2.357, 21.006], [1.505, 1.274, 24.68], [10.248, 0.953, 20.599], [10.293, 6.117, 20.589], [8.301, 2.798, 17.093], [6.759, 10.479, 24.31], [3.262, 3.759, 22.918], [8.508, 2.643, 23.207], [8.491, 10.33, 20.961], [6.755, 3.76, 22.92], [3.261, 1.232, 22.727], [5.01, 9.329, 24.737], [1.535, 3.555, 19.291], [6.754, 6.482, 22.728], [3.218, 7.53, 19.147], [6.757, 9.01, 22.917], [1.494, 2.33, 21.014], [10.259, 6.481, 22.723], [8.508, 7.894, 23.207], [6.758, 5.228, 24.311], [1.416, 8.772, 19.381], [5.202, 5.058, 20.465], [8.47, 8.878, 19.571], [1.553, 5.037, 20.82], [5.063, 8.815, 19.305], [1.512, 4.08, 24.733], [3.26, 6.482, 22.726], [5.013, 1.272, 24.686], [4.671, 3.015, 12.378], [8.51, 6.52, 24.677], [4.903, 3.49, 19.199], [6.818, 6.257, 20.634], [10.26, 3.757, 22.918], [5.009, 7.892, 23.208], [1.511, 2.643, 23.206], [10.26, 5.228, 24.306], [10.177, 7.568, 19.196], [6.739, 1.017, 20.594], [6.802, 7.59, 19.14], [5.008, 2.641, 23.21], [6.758, 1.234, 22.726], [5.144, 0.582, 13.936], [9.845, 5.317, 14.022], [6.518, 3.199, 14.832], [5.025, 2.464, 14.066], [0.039, 9.446, 14.554], [2.106, 2.319, 12.445], [1.314, 8.549, 13.756], [4.701, 8.671, 17.191], [0.617, 2.617, 13.51], [10.097, 10.047, 18.974], [0.614, 6.784, 13.996], [10.3, 2.202, 18.994], [3.509, 2.994, 15.078], [3.292, 5.643, 16.42], [3.148, 9.567, 16.777], [2.779, 8.909, 14.931], [1.852, 3.277, 17.178], [9.718, 0.579, 16.551], [8.582, 6.078, 12.857], [9.645, 1.33, 13.458], [8.615, 5.101, 15.416], [7.225, 4.167, 16.553], [1.526, 8.822, 17.282], [6.746, 2.526, 19.237], [7.564, 5.02, 18.193]]}, "structure_after_r2SCAN": {"cell_angstrom": [10.5, 10.5, 30.0], "elements": "O Si O Si O O O Si O O Si Si O O Si Si O Si O Si O O O O O O Si O O Si Si O Si O O O O O O O O O Si O Si Si Si Si O O O O O O O O Si Si O O O O Si Si O O Si O O O O Si O O Hf O Hf O O O O O O O Hf Hf O Hf O O O O O O O O O O O Hf O Hf O O O Hf Hf O Hf O Hf O O O O Hf O O O O O Hf Hf Hf O Hf O Hf O O O O O Hf Hf O Hf Hf Hf O Hf O Hf O O Ta O Ta O O Ta O Ta O O O O Ba Ta O O Ba O O O Ta O O O", "tags": "1001101011100111000101100011100111001000000110010111100010001011001111101211211111111112221221112222222121112221222121212221111122212112222111221111111111111111111111111", "positions_angstrom": [[7.449, 1.789, 12.14], [8.084, 5.656, 6.687], [2.458, 1.23, 7.883], [1.689, 9.814, 10.384], [4.21, 6.241, 10.016], [4.621, 7.228, 5.592], [2.459, 3.049, 9.914], [8.967, 0.831, 7.271], [3.634, 6.942, 12.527], [5.613, 8.274, 13.683], [3.366, 2.834, 11.283], [7.81, 8.662, 6.889], [7.625, 8.585, 8.522], [5.552, 9.741, 11.452], [3.17, 6.033, 11.238], [4.65, 10.39, 10.258], [8.011, 5.58, 8.316], [2.859, 3.557, 5.854], [8.404, 7.239, 6.36], [6.019, 9.653, 12.994], [5.014, 1.647, 7.33], [8.157, 6.835, 10.588], [10.846, 3.779, 18.7], [6.356, 9.006, 6.257], [0.539, 3.223, 8.052], [4.599, 8.04, 8.056], [7.587, 2.718, 10.752], [7.495, 4.277, 11.093], [4.91, 5.792, 14.583], [5.016, 5.669, 6.006], [3.93, 6.607, 8.482], [9.1, 2.366, 10.22], [1.248, 7.337, 9.306], [3.102, 4.508, 11.665], [9.648, 1.973, 6.323], [4.716, 5.544, 7.584], [0.96, 0.782, 10.444], [10.43, 6.488, 9.04], [6.643, 5.344, 5.922], [5.637, 10.237, 8.845], [2.336, 6.854, 8.24], [2.965, 3.714, 7.466], [6.07, 1.26, 8.477], [6.14, 6.204, 12.216], [5.095, 6.745, 13.35], [10.417, 3.417, 6.533], [4.815, 8.59, 6.526], [2.804, 1.588, 15.802], [9.85, 0.458, 8.566], [0.925, 3.757, 14.697], [7.629, 9.89, 13.199], [1.474, 9.218, 11.896], [1.779, 6.792, 10.778], [3.967, 4.629, 5.259], [7.546, 1.38, 7.83], [0.984, 8.976, 9.131], [8.507, 0.554, 12.508], [3.644, 0.997, 6.741], [3.87, 9.921, 6.311], [9.304, 4.615, 6.302], [4.1, 1.368, 10.639], [1.226, 3.705, 5.55], [8.657, 6.922, 9.071], [7.588, 5.779, 11.689], [8.76, 9.914, 6.484], [3.258, 1.998, 5.494], [9.876, 0.942, 10.067], [9.089, -0.03, 11.114], [6.384, 2.274, 9.751], [10.052, 3.614, 12.673], [3.261, 9.582, 10.072], [2.073, 2.758, 8.418], [1.528, 1.142, 14.871], [3.811, 7.932, 22.547], [9.158, 2.591, 19.002], [9.031, 6.563, 20.72], [2.059, 6.818, 22.832], [2.071, 6.545, 20.663], [2.021, 9.265, 20.413], [3.812, 1.325, 18.798], [3.567, 0.24, 16.235], [5.882, 3.166, 16.998], [5.519, 1.281, 20.698], [3.63, 9.17, 18.47], [3.776, -0.067, 20.232], [3.84, 5.21, 20.231], [5.516, 9.297, 20.272], [10.81, 9.405, 23.935], [9.058, 3.003, 24.361], [5.557, 3.002, 24.369], [7.454, 9.172, 18.61], [9.061, 0.197, 24.31], [2.061, 8.257, 24.359], [5.596, 6.565, 20.652], [3.73, 3.864, 18.677], [9.031, 4.014, 20.496], [10.808, 7.933, 22.546], [9.058, 8.255, 24.361], [5.558, 5.446, 24.312], [3.81, 4.152, 23.937], [10.806, 0.156, 22.351], [3.811, 9.402, 23.938], [2.056, 5.447, 24.304], [9.099, 1.306, 20.659], [2.055, 0.198, 24.308], [10.796, -0.074, 20.234], [10.826, 5.136, 20.245], [8.812, 2.231, 16.76], [7.309, 9.403, 23.938], [3.812, 2.683, 22.546], [9.057, 1.567, 22.835], [9.054, 9.289, 20.59], [7.305, 2.684, 22.548], [3.811, 0.156, 22.355], [5.56, 8.254, 24.365], [2.042, 2.607, 19.015], [7.304, 5.406, 22.356], [3.833, 6.602, 18.772], [7.306, 7.934, 22.545], [2.018, 1.293, 20.664], [10.809, 5.405, 22.351], [9.058, 6.818, 22.835], [7.308, 4.152, 23.939], [1.955, 7.785, 18.994], [5.721, 4.054, 20.197], [9.037, 7.895, 19.177], [2.078, 4.046, 20.513], [5.63, 7.839, 18.88], [2.062, 3.005, 24.361], [3.81, 5.406, 22.354], [5.562, 0.197, 24.314], [4.833, 2.994, 12.242], [9.06, 5.444, 24.305], [5.416, 2.55, 18.892], [7.378, 5.236, 20.195], [10.81, 2.681, 22.546], [5.559, 6.816, 22.836], [2.061, 1.567, 22.834], [10.81, 4.153, 23.934], [10.742, 6.577, 18.81], [7.283, 0.012, 20.207], [7.328, 6.677, 18.739], [5.558, 1.566, 22.838], [7.308, 0.158, 22.354], [5.388, 0.446, 13.791], [10.016, 5.038, 13.938], [6.909, 3.072, 14.6], [5.403, 2.32, 13.832], [0.26, 8.908, 14.41], [2.262, 2.227, 12.396], [1.564, 8.163, 13.493], [5.254, 8.025, 16.79], [0.772, 2.319, 13.483], [10.678, 9.069, 18.576], [0.888, 6.354, 13.758], [10.775, 1.245, 18.674], [3.876, 2.51, 14.926], [3.281, 5.03, 16.282], [3.636, 8.836, 16.475], [3.016, 8.591, 14.594], [2.237, 2.518, 16.948], [10.008, -0.071, 16.312], [8.672, 5.865, 12.894], [9.721, 1.075, 13.458], [8.894, 4.847, 15.454], [7.671, 3.608, 16.424], [2.216, 7.683, 16.909], [7.277, 1.545, 18.869], [7.911, 4.208, 18.241]]}, "run_times": ["melt and quench of 2 cells with the learned potential PET-MAD, 64 runs (169 atoms): 2,035 to 5,130 s each on 4 vCPUs (AMD EPYC, Intel Xeon).", "r²SCAN relaxation, 128 runs (169 atoms): 124 to 1,449 s each on 16 vCPUs (AMD EPYC, Intel Xeon).", "HSE06 single point, 4 runs (169 atoms): 440 to 736 s each on 16 vCPUs (AMD EPYC, Intel Xeon)."]}